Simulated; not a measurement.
{"formula": "GdCu2O4", "space_group": "I4_1/a", "property": "Bader charges", "method": {"name": "r²SCAN, with Bader's analysis of the density", "program": "our DFT code", "known_error": "In our tests on over 100 crystals, our DFT code's and VASP's mean charges of an element differed by 0.01 e in the median, and by about 0.3 e at most, in perchlorates, where our DFT code's match a calculation with all the electrons."}, "notes": ["Sites are numbered by element in the order of the structure's list, and are given only where an element's atoms differ by 0.05 e or more.", "A range is over the atoms of one site, which the magnetic order or its distortion makes unlike.", "A Bader charge is not an oxidation state: in a salt it's usually smaller, and in an alloy it also counts how the atoms share the space.", "Our own script averages the atoms' charges, and gives any maximum of the density on a bond between two like atoms of a non-metal or metalloid to those atoms.", "The remaining notes are on the crystal's structure and ground state.", "r²SCAN can choose the wrong magnetic order, or give one to a crystal that really has none."], "caution": "The crystal's structure or ground state is in some doubt; see the notes after the results.", "structure": {"origin_choice": 2, "cell": {"a": 5.692, "c": 9.613}, "sites": [["Gd", "4a", 0, 0.25, 0.125], ["Cu", "8d", 0, 0, 0.5], ["O", "16f", 0.145, 0.0365, 0.3238]], "relaxed_in": "r²SCAN", "starting_structure": "a calculated one from the Alexandria database"}, "values": {"mean_charges_e": {"Gd": 2.19, "Cu": 1.19, "O": -1.14}, "charges_of_unlike_sites_e": {"Cu": {"from": 1.15, "to": 1.22}}, "mean_basin_volumes_Å3": {"Gd": 13.7, "Cu": 9.3, "O": 11.4}}, "ground_state": {"method": "r²SCAN", "program": "our DFT code", "energy_above_hull_meV_per_atom": 0, "magnetic_order": "antiferromagnetic", "kind_of_order_is_decided_in_this_method": false}, "notes_on_the_results": {"notes": ["The remaining notes are on the crystal's structure and ground state.", "The magnetic order is undecided, since the runs disagree on how the lowest states rank.", "In its magnetic order, a distortion strains the crystal by up to 1.7% and shifts atoms by up to 0.05 Å, which is averaged out in the structure that is given.", "Without a U, the gap in r²SCAN of a compound with moments on an open d shell can be several times too narrow."]}, "run_times": {"this_property": ["Our DFT code, r²SCAN single point with Bader charges (14 atoms, 245 k-points, spin-polarised): 2.2 min on 16 vCPUs (AMD EPYC)."]}}